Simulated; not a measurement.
{"formula": "La6AgAu", "space_group": "I4/mmm", "property": "magnetic moments under pressure", "method": {"name": "r²SCAN, from cells of slightly less and more volume with the shape and atoms relaxed, at 0 K", "program": "dft", "known_error": "In our tests of r²SCAN on three strongly magnetic metals, the net moment's fall with pressure was within 12% of the measured one in two of them, but three times too small in YFe₂, and in 29 crystals whose d ln m/d ln V was 1 or more, another meta-GGA found no magnetic order in half, and typically differed by a factor of two in the rest."}, "notes": ["The values leave out spin–orbit coupling.", "The remaining notes are on the crystal's structure and ground state.", "r²SCAN can give a metal moments that are too large, or that the real one lacks, and can choose the wrong order."], "structure": {"cell": {"a": 5.4, "c": 18.031}, "sites": [["La", "4e", 0, 0, 0.2492], ["La", "8g", 0, 0.5, 0.1029], ["Ag", "2a", 0, 0, 0], ["Au", "2b", 0, 0, 0.5]], "relaxed_in": "r²SCAN", "starting_structure": "a calculated one from the Alexandria database"}, "values": {"log_moment_slope_with_log_volume": 0.92, "hydrostatic_bulk_modulus_GPa": 38.0}, "ground_state": {"method": "r²SCAN", "program": "dft", "energy_above_hull_meV_per_atom": 7, "magnetic_order": "antiferromagnetic"}, "notes_on_the_results": {"notes": ["With 2% less and more volume (steps of 0.02 in ln V), and the shape and atoms relaxed, in the same magnetic order, the pressure changes by +0.78 and −0.74 GPa, which is a bulk modulus of 38.0 GPa. Each 1% of volume changes a by 0.30% and c by 0.39%.", "The integral of the spin density's size, which is 0.61 μB per atom, changes by −2.00% when squeezed and by +1.68% when stretched, so d ln m/d ln V is 0.92."]}, "run_times": {"this_property": ["r²SCAN relaxation in a fixed cell, 7 runs (16 atoms, 243 k-points, spin-polarised): from 27 s (2 steps) to 88 s (1 step) on 16 vCPUs, summing to 5.5 min."]}}